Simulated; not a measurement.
{"property": "XPS core-level shifts at a defect", "host": "β-Ga₂O₃", "formula": "Ga2O3", "space_group": "C2/m", "defect": "Sn on a site of Ga next to a vacancy of Ga", "symbol": "Sn_Ga–v_Ga(-2)", "charge": -2, "series": ["Core-level shifts of Sn in β-Ga₂O₃", "Core-level shifts of the host's atoms around a guest on a site of Ga next to a vacancy of Ga in β-Ga₂O₃"], "method": "Every value is calculated by DFT, and not measured, in the plane-wave PAW program VASP 6.6.1. The cell has 170 sites, on a lattice from r²SCAN in our DFT code, with one mean-value k-point, a cutoff of 410 eV, a finer grid for the density than usual and the PAW files Ga_d_GW, O and Sn_d. The start is the lowest state of this charge in an earlier search of many sites, shapes and spins, in r²SCAN and HSE06. Its relaxation is in the meta-GGA r²SCAN, as a closed shell. That state's bonds, charges and core levels are used to choose at most three atoms, within 5.5 Å of the defect. On that structure, r²SCAN, the screened hybrid HSE06 and the GGA PBEsol give each one's binding energy as the difference of two total energies (ΔSCF), without and with a whole core hole. Its electron leaves the cell, the valence electrons relax, and the atoms and the other core electrons are held. The hole has no spin, and there is no spin–orbit coupling. Such an energy holds a constant of the PAW file, so only its shift is given, from a reference in the same supercell. Our own code aligns each cell with the perfect one by its far atoms' core levels, and takes out the potential of a charged defect's images, as Kumagai and Oba's point charges (Phys. Rev. B 89, 195205) in the crystal's calculated static permittivity. Bader charges are from critic2, with the smooth valence density summed in the whole density's basins, so they can differ from all-electron ones. The warm-ups start from neutral atoms' density, which in a charged cell draws a harmless warning from VASP's mixer (BRMIX).", "definitions": "A positive shift is to a higher binding energy. It's that between two peaks of one sample, with one Fermi level, in the limit of few defects. A defect that moves the Fermi level also moves all the peaks together, which isn't counted. A charged defect's own potential is counted, with no screening by free carriers or by a nearby defect of the other sign. The initial-state part is from the Kohn–Sham core level in the ground state, and the screening part is the rest, which is negative where the electrons screen the hole better than at the reference. The final state is the one that an SCF with a closed shell reached, and there are no satellites, widths or intensities. Few atoms lie beside a dilute defect, so a shift doesn't show that its peak could be seen. A small v is a vacancy.", "lab_check": "This method missed its lab check, whose mark was a mean miss of 25%. On 36 shifts of a host's atom with one or two known bonds changed, r²SCAN's mean miss was 0.63 eV, or 56% of the measured shifts' mean size (59% in HSE06 and 52% in PBEsol). Of the 34 that were measured at 0.3 eV or more, it gave 33 the right sign and 1 almost no shift, but it gave the smaller shift of Si–H in silicon the wrong sign. All are lines of O, C, Si, Ge or As, so no metal's line was checked, and none was measured at a lone defect in a bulk crystal. They are of the same bond at a surface, at an interface or in a film, where its strain, screening and charge differ. Our shift was too large in 13 of the 14 where our defect was charged (mostly O–H), and too small in 15 of the 22 where it was neutral. On 6 shifts between two forms of a guest, mostly in heavily doped or implanted samples, r²SCAN's mean miss was 2.55 eV (89%), with every sign right. Most of that miss is from two shifts in SiO₂ between forms of opposite charge, which it made about 2.5 times too large.", "known_error": "In our tests in r²SCAN, a cell about twice as large moved 35 shifts at 16 charged defects by a mean 0.02 eV (1.5% of their mean size) and at most 0.08, and 12 shifts at 6 neutral ones by a mean 0.04 eV (6%) and at most 0.15, at a deep defect in silicon. A cutoff of 600 eV with harder PAW files for the light elements moved 20 shifts by a mean 0.01 eV (0.7%). Like atoms' core levels in the perfect cells differ by up to 0.04 eV, and mostly by under 0.01, so a shift of under 0.1 eV means little. Searching 61 defects again, with three times the random moves, found a lower state at 7 of their 183 stable charges (4%).", "lines": [{"line": "Sn 3d", "atom": "Sn1", "which": "the defect's own Sn", "neighbours_in_r²SCAN": "6 O at 2.01 to 2.06 Å", "Bader_charge_in_r²SCAN_e": 2.53, "against": "the line of Sn_Ga(+1) in the same crystal", "shift_eV": {"r²SCAN": -1.69, "HSE06": -1.72, "PBEsol": -1.63}, "agreement_between_methods": "The three methods agree on the sign. They span 0.09 eV, or 5% of their mean size.", "parts_in_r²SCAN_eV": {"initial_state": -1.72, "screening": 0.03}, "alignment_and_images_included_in_r²SCAN_eV": -0.98, "reference_sites_in_r²SCAN": [{"neighbours": "6 O at 2.02 to 2.10 Å", "Bader_charge_e": 2.56}]}, {"line": "O 1s", "atom": "O5", "which": "the O whose bonds the defect changes most, or one of several such, which is on or near a site of its own, 1.9 Å from the nearest part of the defect", "neighbours_in_r²SCAN": "2 Ga at 1.83 to 1.93 Å and 1 Sn at 2.06 Å", "Bader_charge_in_r²SCAN_e": -1.29, "against": "the line of O on the same kind of site in the perfect crystal", "shift_eV": {"r²SCAN": -0.98, "HSE06": -1.0, "PBEsol": -0.98}, "shift_from_the_mean_line_of_all_its_sites_eV": {"r²SCAN": -0.86, "HSE06": -0.87, "PBEsol": -0.87}, "agreement_between_methods": "The three methods agree on the sign. They span 0.02 eV, or 2% of their mean size.", "parts_in_r²SCAN_eV": {"initial_state": -0.88, "screening": -0.1}, "alignment_and_images_included_in_r²SCAN_eV": -0.57, "reference_sites_in_r²SCAN": [{"share": 0.33, "neighbours": "4 Ga at 1.87 to 2.08 Å", "Bader_charge_e": -1.31, "shift_from_the_mean_eV": 0.1}, {"is_this_atom's": true, "share": 0.33, "neighbours": "3 Ga at 1.84 to 1.94 Å", "Bader_charge_e": -1.3, "shift_from_the_mean_eV": 0.12}, {"share": 0.33, "neighbours": "3 Ga at 1.84 to 1.94 Å", "Bader_charge_e": -1.3, "shift_from_the_mean_eV": -0.22}]}, {"line": "O 1s", "atom": "O9", "which": "of the O at and around the defect, the one with the largest initial-state shift, which is on or near a site of its own, 2.0 Å from the nearest part of the defect", "neighbours_in_r²SCAN": "3 Ga at 1.89 to 1.94 Å", "Bader_charge_in_r²SCAN_e": -1.27, "against": "the line of O on the same kind of site in the perfect crystal", "shift_eV": {"r²SCAN": -1.9, "HSE06": -1.92, "PBEsol": -1.82}, "shift_from_the_mean_line_of_all_its_sites_eV": {"r²SCAN": -1.79, "HSE06": -1.82, "PBEsol": -1.71}, "agreement_between_methods": "The three methods agree on the sign. They span 0.10 eV, or 5% of their mean size.", "parts_in_r²SCAN_eV": {"initial_state": -1.97, "screening": 0.07}, "alignment_and_images_included_in_r²SCAN_eV": -0.55, "reference_sites_in_r²SCAN": [{"is_this_atom's": true, "share": 0.33, "neighbours": "4 Ga at 1.87 to 2.08 Å", "Bader_charge_e": -1.31, "shift_from_the_mean_eV": 0.1}, {"share": 0.33, "neighbours": "3 Ga at 1.84 to 1.94 Å", "Bader_charge_e": -1.3, "shift_from_the_mean_eV": 0.12}, {"share": 0.33, "neighbours": "3 Ga at 1.84 to 1.94 Å", "Bader_charge_e": -1.3, "shift_from_the_mean_eV": -0.22}]}], "structure_in_r²SCAN": {"shape": "One Sn lies between the sites, with 6 O at 2.01 to 2.06 Å. A 4-fold site of Ga is empty, 1.81 Å from the Sn. A 4-fold site of Ga is empty, 1.81 Å from the Sn. The two empty sites are 3.62 Å apart. The empty site of Ga is of kind 1 of 2, which has 4 O at 1.84 to 1.87 Å in the perfect crystal. The empty site of Ga is of kind 1 of 2, which has 4 O at 1.84 to 1.87 Å in the perfect crystal.", "largest_force_eV_per_Å": 0.03, "nearest_and_most_shifted_atoms": {"columns": "atom, x, y and z (Å from the defect's middle), Bader charge (e), and initial-state shift (eV; Ga 2p, O 1s and Sn 3d) from its own site in the perfect crystal, or for one of the defect's own atoms from its reference", "rows": ["Sn1 0.000 0.000 0.000 +2.53 -1.72", "O2 -0.283 -1.488 1.402 -1.29 -0.87", "O3 0.283 1.488 -1.403 -1.29 -0.87", "O4 0.278 -1.495 -1.396 -1.29 -0.88", "O5 -0.278 1.495 1.396 -1.29 -0.88", "O6 -1.877 0.005 -0.733 -1.28 -0.85", "O7 1.877 -0.005 0.733 -1.28 -0.86", "O8 -2.794 -0.005 2.559 -1.27 -1.97", "O9 2.795 0.004 -2.559 -1.27 -1.97", "Ga10 -1.592 -1.552 -1.875 +1.97 -0.58", "Ga11 1.592 1.551 1.877 +1.97 -0.58", "Ga12 1.401 2.911 -1.135 +1.91 -0.56", "Ga13 -1.399 -2.913 1.135 +1.91 -0.56", "Ga14 -1.584 1.557 -1.885 +1.97 -0.58", "Ga15 1.583 -1.557 1.886 +1.97 -0.58", "Ga16 1.398 -2.919 -1.129 +1.91 -0.54", "Ga17 -2.906 1.455 3.820 +1.98 -0.86", "Ga18 2.905 -1.455 -3.819 +1.98 -0.86"]}, "references": {"Sn_Ga(+1)": "One Sn lies on a 6-fold site of Ga, with 6 O at 2.02 to 2.10 Å. The site of Ga that holds Sn is of kind 2 of 2, which has 6 O at 1.94 to 2.07 Å in the perfect crystal."}, "primitive_cell_Å": ["0.0000 3.0398 0.0000", "-1.3888 0.0000 5.6410", "6.1283 -1.5199 0.0022"], "supercell_matrix": [[-2, -2, -1], [-4, 1, 0], [1, -1, -2]], "nearest_image_Å": 12.6}, "run_times": ["r²SCAN relaxation in VASP, with core levels and a triplet's single point, 2 runs (169 to 170 atoms): 1,281 to 2,126 s each on 16 vCPUs (AMD EPYC).", "r²SCAN relaxation of the perfect cell in VASP, with core levels (170 atoms): 1,010 s on 16 vCPUs (AMD EPYC).", "r²SCAN single point in VASP, and its Bader charges in critic2, 3 runs (169 to 170 atoms): 598 to 787 s each on 16 vCPUs (AMD EPYC).", "r²SCAN single points without a core hole and with each, in VASP, from a semilocal warm-up, 3 runs (169 to 170 atoms): 1,402 to 1,989 s each on 16 vCPUs (AMD EPYC).", "HSE06 single point without a core hole, in VASP, from a semilocal warm-up, 3 runs (169 to 170 atoms): 2,408 to 3,447 s each on 16 vCPUs (AMD EPYC).", "HSE06 single point with a core hole, in VASP, from a semilocal warm-up, 7 runs (169 to 170 atoms): 2,647 to 3,645 s each on 16 vCPUs (AMD EPYC, Intel Xeon).", "PBEsol single points without a core hole and with each, in VASP, from a semilocal warm-up, 3 runs (169 to 170 atoms): 681 to 1,101 s each on 16 vCPUs (AMD EPYC).", "PBEsol single point without a core hole, in VASP, from a semilocal warm-up (170 atoms): 371 s on 16 vCPUs (AMD EPYC)."]}